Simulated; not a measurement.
{"formula": "Zn2SeS", "space_group": "P-4m2", "property": "point defect", "of": {"defect": "Se vacancy"}, "method": {"name": "DD-RSH-CAM supercell at one k-point, with the atoms held where r²SCAN left them after a search in PBEsol, and corrected for its size", "program": "VASP 6.6.1, with our DFT code for the band gap and the permittivities, and pydefect 0.10.1 for the correction", "known_error": "Seven anion vacancies' levels were 0.2 eV from measured ones on average."}, "notes": ["The remaining notes are on the crystal's structure and ground state.", "The gap in r²SCAN is typically 20 to 30% too narrow, by our tests."], "caution": "Some of these results are doubtful; see the notes after them.", "structure": {"cell": {"a": 3.909, "c": 5.527}, "sites": [["Zn", "2g", 0, 0.5, 0.2629], ["Se", "1a", 0, 0, 0], ["S", "1c", 0.5, 0.5, 0.5]], "relaxed_in": "r²SCAN", "starting_structure": "a calculated one from the Materials Project"}, "values": {"host_band_gap_eV": 3.38, "stable_charges": [2, 0, -1, -2], "transition_levels": [{"charges": "+2/0", "above_valence_band_eV": 1.77, "below_conduction_band_eV": 1.61}, {"charges": "0/-1", "above_valence_band_eV": 2.84, "below_conduction_band_eV": 0.54}, {"charges": "-1/-2", "above_valence_band_eV": 3.02, "below_conduction_band_eV": 0.36}]}, "ground_state": {"method": "r²SCAN", "program": "our DFT code", "energy_above_hull_meV_per_atom": 10, "magnetic_order": "none"}, "notes_on_the_results": {"notes": ["Charges from +2 to −2 were calculated, in a supercell of 48 atoms whose images lie 10.3 Å apart. There, at one mean-value k-point, away from Γ, VASP relaxed 13 defect structures with PBEsol, and then, with r²SCAN, the best at each charge that the defect held. A relaxation stops, often at its first step in the second functional, once it is predicted to gain under 4 meV more in the first or 8 meV in the second, and that gain is counted. One that runs out of steps may have up to 50 meV left. The size correction (after Kumagai and Oba) uses a static permittivity of 9.0.", "VASP then ran DD-RSH-CAM on five of the defect's structures and on the perfect cell, with the atoms held. Those are the states that were stable in r²SCAN or might become so, and the hybrid hasn't tested any other charge. The valence-band top is the perfect cell's highest level, moved by r²SCAN's step from its k-point to the true top, and the gap of 3.4 eV is DD-RSH-CAM's by our DFT code. DD-RSH-CAM's share of exact exchange falls from 100% at short range to 17% at long range, which is the inverse of the crystal's electronic permittivity, and is half way between at 0.4 Å.", "As the Fermi level rises through the gap, the defect's charge goes from +2 to 0, then −1, then −2. (+2/0) lies 1.77 eV above the valence-band top and 1.61 eV below the conduction-band bottom. It takes more than one electron at once (negative U), and there the charge +1 lies 0.26 eV higher. (0/−1) lies 2.84 eV above the valence-band top and 0.54 eV below the conduction-band bottom. (−1/−2) lies 3.02 eV above the valence-band top and 0.36 eV below the conduction-band bottom.", "Counting from the valence-band top, the study from r²SCAN's energies, in HSE06's gap of 2.8 eV, has (+2/0) at 1.37 eV; (0/−2) at 2.35 eV. That puts (+2/0) 1.39 eV and (0/−2) 0.40 eV below HSE06's conduction-band bottom.", "At a charge of +2, its 4 nearest Zn (at first 2.44 Å away) move about 0.5 Å outwards. At a charge of 0, its 4 nearest Zn (at first 2.44 Å away) move by up to 0.4 Å outwards and 0.6 Å inwards. At a charge of −1, with one unpaired electron and 62% of the atoms' spin on four Zn, its 4 nearest Zn (at first 2.44 Å away) move about 0.5 Å inwards. At a charge of −2, its 4 nearest Zn (at first 2.44 Å away) move about 0.5 Å inwards.", "The charge −1 is stable by only 0.09 eV, which is within this method's error, so it may not be stable at all."]}, "run_times": {"this_property": ["Our DFT code, r²SCAN DFPT permittivity and Born charges with their ground state (4 atoms, 245 k-points, further k-points of its own for the field's response): 27 s on 4 vCPUs (AMD EPYC).", "Our DFT code, RPA@r²SCAN dielectric matrix at one q-point with its ground state (4 atoms, 4 k-points, 758 empty bands, 150 eV screening cutoff): 7 s on 4 vCPUs (AMD EPYC).", "Our DFT code, DD-RSH-CAM single point (4 atoms, 108 k-points): 12 s on 16 vCPUs (Intel Xeon).", "Our DFT code, r²SCAN single point (4 atoms, 96 k-points): 10 s on 4 vCPUs (AMD EPYC 7R43).", "Our DFT code, HSE06 single point (4 atoms, 108 k-points): 9 s on 16 vCPUs (Intel Xeon).", "Our DFT code, r²SCAN single point with band energies (4 atoms, 216 k-points, bands at 4 k-points): 4 s on 4 vCPUs (AMD EPYC 9R45).", "Our DFT code, r²SCAN DFPT Γ-point phonons, permittivity and Born charges with their ground state (4 atoms, 245 k-points, further k-points of its own for the field's response): 20 s on 4 vCPUs (AMD EPYC 9R45).", "pydefect, finite-size charge corrections, 18 runs: 1 to 4 s each on 4 vCPUs, summing to 37 s.", "Its runs, timed or not, include those on the perfect crystal, and the semilocal search for the defect's structures."]}}